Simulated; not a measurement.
{"material": "amorphous Ga₆₆In₃₄ oxide", "nominal_atomic_percent": {"Ga": 26.4, "In": 13.6, "O": 60.0}, "how_its_cells_were_made": "The learned potential PET-MAD-S 1.6 cooled 6 melts of about 100 atoms (starting temperature 3100 to 3400 K) at 67 to 74 K/ps, with its pressure corrected to DFT's, to 45% of their starting temperature, and then to 300 K in a few ps. VASP, in r²SCAN+rVV10 without spin, then relaxed each glass's atoms and volume at 0 K. Springs kept the hot anions from pairing. So fast a quench leaves more disorder than a real glass has, and the composition may really crystallise or unmix.", "cell": "Number 6 of 6. One cell's values scatter about the glass's.", "atoms_in_the_cell": {"Ga": 26, "In": 14, "O": 60}, "structure": {"method": "A learned potential's quench, last relaxed in r²SCAN+rVV10 by our DFT code.", "cubic_cell_side_angstrom": 10.702, "positions_angstrom": {"Ga": [[9.21, 1.68, 7.11], [0.51, 10.46, 5.19], [1.39, 3.75, 1.88], [8.83, 9.4, 6.03], [0.67, 0.89, 1.93], [2.47, 8.59, 2.61], [4.39, 3.45, 1.83], [5.81, 5.87, 4.96], [5.87, 6.33, 9.75], [10.39, 8.99, 1.71], [0.48, 5.48, 9.58], [2.85, 6.04, 0.46], [8.44, 0.47, 3.17], [8.73, 4.69, 5.9], [5.16, 10.54, 2.43], [2.79, 5.47, 4.28], [7.5, 1.58, 9.49], [6.42, 8.27, 7.18], [8.02, 4.3, 9.11], [8.89, 6.9, 8.3], [6.0, 9.41, 10.47], [7.19, 8.44, 3.64], [2.24, 3.36, 7.2], [4.97, 3.34, 9.13], [5.04, 6.85, 1.94], [1.68, 0.19, 7.72]], "In": [[5.95, 0.81, 6.99], [0.39, 2.64, 9.61], [3.25, 1.37, 4.3], [8.06, 3.6, 1.77], [2.14, 8.45, 9.31], [3.33, 1.02, 10.29], [3.63, 8.81, 5.62], [0.81, 6.96, 6.4], [9.38, 9.84, 9.4], [3.73, 5.94, 7.51], [0.37, 2.89, 4.44], [10.19, 6.32, 3.34], [8.05, 7.06, 1.0], [6.13, 2.9, 4.2]], "O": [[3.74, 9.84, 3.52], [9.01, 5.39, 1.94], [7.42, 10.49, 9.93], [4.43, 4.73, 4.62], [1.45, 9.87, 1.55], [10.64, 8.77, 5.86], [9.95, 5.95, 5.32], [8.33, 8.58, 7.82], [9.39, 10.47, 4.55], [9.65, 0.06, 1.8], [4.79, 10.54, 0.61], [0.59, 9.7, 8.69], [0.13, 0.87, 6.67], [2.12, 1.85, 8.44], [3.73, 5.32, 1.96], [7.52, 3.02, 10.6], [3.94, 6.23, 9.61], [6.37, 8.47, 1.32], [5.28, 9.59, 6.61], [4.15, 2.93, 0.04], [2.18, 5.39, 6.1], [5.56, 1.57, 8.88], [6.81, 10.23, 3.3], [1.43, 1.64, 0.41], [5.0, 1.83, 5.54], [2.84, 7.4, 4.25], [0.72, 7.8, 2.7], [9.75, 4.3, 9.94], [1.14, 0.86, 3.79], [5.4, 6.79, 6.54], [6.07, 3.93, 2.41], [5.88, 8.13, 9.07], [8.34, 5.35, 7.51], [7.99, 2.2, 3.34], [7.18, 4.65, 4.95], [2.79, 2.86, 2.63], [4.89, 1.59, 2.88], [7.48, 8.27, 5.47], [2.64, 7.78, 7.31], [3.53, 7.77, 1.31], [2.12, 2.72, 5.5], [2.34, 10.44, 5.95], [6.14, 4.7, 8.93], [1.17, 4.87, 3.46], [5.84, 7.15, 3.6], [8.79, 7.99, 2.83], [1.01, 4.21, 8.26], [10.68, 6.81, 8.31], [3.92, 3.88, 7.72], [7.98, 0.28, 6.78], [9.55, 8.4, 0.18], [3.17, 10.18, 8.91], [6.17, 5.97, 0.82], [7.93, 6.35, 9.75], [9.53, 1.26, 9.12], [1.59, 4.55, 0.28], [10.58, 2.74, 2.35], [9.54, 3.05, 5.8], [7.82, 2.7, 7.93], [1.4, 6.95, 10.43]]}}, "density": {"method": "The volume that VASP's r²SCAN+rVV10 gave after the learned potential's quench.", "known_error": "It was 4% from the measured density (root mean square) in 45 oxide glasses and dense films.", "g_per_cm3": 5.93}, "thermal_conductivity": {"method": "Calculated by the harmonic theory of Allen and Feldman, in r²SCAN+rVV10 without spin, by our plane-wave PAW DFT code. That relaxed the cell's atoms again at its volume, to 0.003 eV/Å, and found its force constants by perturbation theory, at 500 eV and Γ. They were interpolated to 4×4×4 wavevectors, with the long-ranged forces of the Born charges. A mode's diffusivity sums its couplings to the others by the heat flux, and we gave that sum's delta function a Gaussian's standard deviation of 1.1 meV, which is four spacings of the lower half of the modes. The modes have Bose–Einstein statistics, and the structure is frozen at every temperature. Anharmonicity, the long free paths of sound waves, any electrons' heat and a film's interfaces are left out.", "known_error": "It usually reads low, and it failed its check on films. For about 55 bulk oxide glasses at room temperature, it gave a median 0.8 of the measured value, and 0.65 to 1.1 for eight in ten. About a quarter of those were measured as diffusivities, which we multiplied by our own heat capacities. For 19 oxide and nitride films the median was 0.8 too, but that range was 0.5 to 1.6, and it predicted the changes between one laboratory's films no better than assuming none. In–Zn and In–Ga–Zn oxides read 0.45 to 0.75, and no oxide of Hf or Zr could be checked. Other temperatures are nearly unchecked, and the cold values can be much lower still, as Si₃N₄'s was at 100 K.", "at_300_k_w_per_m_k": 0.823, "along_x_y_and_z_at_300_k_w_per_m_k": [0.832, 0.882, 0.756], "by_temperature_w_per_m_k": {"100 K": 0.458, "150 K": 0.605, "200 K": 0.705, "250 K": 0.774, "300 K": 0.823, "400 K": 0.883, "500 K": 0.916, "600 K": 0.936}}, "dielectric_response": {"method": "Perturbation theory in r²SCAN+rVV10 by our DFT code, on a shifted 2×2×2 mesh, with the ions' part from the harmonic modes at Γ. One soft mode can dominate that part in a cell.", "known_error": "These weren't themselves checked against measurements. In 356 oxide cells both constants were a median 2% above those of a method in VASP, whose static constant erred by about 25% against measured oxides. That one was 1.6 to 1.8 times too high for five of nine films with much La or Zr, and only 0.4 to 0.6 of the four highest measured constants, those of Nb₂O₅, SrTa₂O₆, LaLuO₃ and a bismuth borate.", "electronic_dielectric_constant": 3.97, "static_dielectric_constant": 13.2, "mean_born_charges_e": {"Ga": 2.98, "In": 3.24, "O": -2.05}}, "run_times": ["r²SCAN+rVV10 relaxation, perturbation theory with a field and Allen–Feldman sums in our DFT code (100 atoms): 682 s on 16 vCPUs (AMD EPYC)."]}